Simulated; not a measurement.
{"subject": "Diffusion of one S adatom on bare monoclinic HfO₂(-111)", "series": ["Adatoms on bare monoclinic HfO₂(-111), in which the adatom changes", "S adatoms on bare faces of compounds and semiconductors, in which the substrate changes"], "substrate": "The cell has Hf₃₆O₇₂ and one adatom, in 11.87 × 12.09 Å at 114°, and is 24.3 Å high. The slab was cut from the bulk crystal, with 3 trilayers, of which the lowest is held. Its back is bare. Its lattice constants are r²SCAN+rVV10's. The clean slab was relaxed in each semilocal method, also from one random shake, which found nothing lower by over 0.02 eV.", "method": {"r²SCAN+rVV10": "Plane-wave PAW in the DFT code, with a cutoff of 570 eV (the middle of a smooth one), 2 × 2 k-points centred on Γ, Gaussian smearing of 0.01 eV extrapolated to zero, and a dipole correction. Spin is collinear, with a free moment. Each site and saddle is converged to 0.03 eV/Å on DFT's own forces, and each saddle's DFT curvature along its path is negative or nearly zero, unless a doubt says otherwise. Forces had an SCF tolerance of 1e-6 eV an atom, which is looser than the default. Each energy had the default, and the program's search for lower electronic states.", "rev-vdW-DF2": "Converged in the same way in the same cell, with a cutoff of 510 eV. r²SCAN+rVV10's points didn't give its barriers, so it had a search of its own, from those paths.", "PBEsol": "Converged in the same way in the same cell, with a cutoff of 510 eV. r²SCAN+rVV10's points didn't give its barriers, so it had a search of its own, from those paths.", "HSE06+D3(BJ)": "Single points on r²SCAN+rVV10's structures, at 510 eV, with the search for lower electronic states. D3 has its published weights, under which its coefficients can jump along a path, so the barriers are HSE06's without it. Only each route's highest saddle was repeated.", "search": "The learned potential PET-MAD-S v1.6.0, corrected to this case's 260 r²SCAN+rVV10 points, proposed the structures. From 31 unlike places it found 11 sites and traced 32 paths between sites. Exchange with the surface's atoms isn't covered. Every energy here is DFT's, but which sites a saddle joins, and the stability of each point in other directions, rest on that corrected potential. Routes that stop at a minimum beneath the surface weren't sought.", "left_out": "The energies have no zero-point or thermal part, and no spin–orbit coupling. The cell is neutral, and the surface has no defects but those named."}, "known_errors": ["Against 87 measured barriers on flat faces, mostly of metals, r²SCAN+rVV10's median error is 26% (0.08 eV), more often too high than too low, which misses our mark of 20%. Between cases that share an adatom or a substrate and differ by over 0.1 eV, it has the right order in 169 of 186 pairs, with a mean error of 47% of the mean difference. The measurements have errors too, and those of different laboratories sometimes differ severalfold. Only 9 of them aren't on metals (Ge(001), Si(001), TiO2(110), graphene), and there the median error is 31% (0.09 eV), or 26% in PBEsol.", "Against 26 measured adsorption energies of metal atoms, nearly all on metals, r²SCAN+rVV10's median error is 26% (0.53 eV; always guessing the measured median gives 15%), and it binds too strongly in 21. That misses our mark of 10%.", "A harder search from other starts, begun on another potential, was made for 19 random cases of this sort (4 slower ones, on the less symmetric faces above all, had not ended, and may do worse). It changed 1 of 18 barriers by over 0.03 eV (+0.12 eV), and 3 more had a value in only one of the searches. Rearranged structures are only met by chance, and it met one over 0.1 eV below the usual search's lowest in 4 of those cases. In one its lowest site was 0.1 eV (3%) lower.", "Thicker or wider slabs of this sort weren't tried with an adatom."], "meanings": "An adsorption energy is from the clean slab and the free atom, and is negative where the atom binds. A barrier for hopping is the highest saddle on the lowest route that was found from the adatom's lowest site to a copy of it, less that site's energy. A structure counts as rearranged, and not as a site, if an atom of the slab has left its place, or if the adatom lies over 2 Å below where it would touch the slab from above (by covalent radii).", "doubts": ["Some of these results are doubtful; see the notes after them."], "energies_eV": {"barrier for hopping, in the easiest direction": {"r²SCAN+rVV10": 1.64, "PBEsol": 1.693, "HSE06": 1.836}, "adsorption energy": {"r²SCAN+rVV10": -2.676, "rev-vdW-DF2": -2.644, "PBEsol": -2.955, "HSE06+D3(BJ)": -2.757}}, "not_found": ["rev-vdW-DF2 has no barrier for hopping in the easiest direction, as its search ended with no route whose site and highest saddle it had both matched to converged ones.", "PBEsol has no barrier for hopping in any other direction, as its search was stopped before it had converged both the site and the saddle.", "The barrier for hopping in any other direction isn't given in r²SCAN+rVV10 and HSE06, as r²SCAN+rVV10's lowest route runs below the site from which it starts, by 2.02 eV on the corrected potential (though DFT converged no well as deep), so the atom may be trapped on the way. That route's top lies 1.74 and 1.87 eV above the site."], "agreement_between_methods": ["The barrier for hopping spans 0.196 eV among these 3 methods, or 11% of their mean size.", "The adsorption energy spans 0.311 eV among these 4 methods, or 11% of their mean size.", "They agree on the sign of each energy that more than one of them gives."], "rates_per_second": {"about": "At 25, 100, 250 and 400 °C, for crossing one copy of that saddle from the site that its barrier counts from, by transition-state theory with no tunnelling or recrossing. Every method takes r²SCAN+rVV10's prefactors, which treat the adatom alone, on a held slab, as a quantum harmonic oscillator. The prefactors haven't been checked against measurements, and an error of 0.1 eV in a barrier changes a rate 49-fold at 25 °C and 5.6-fold at 400 °C.", "hopping, in the easiest direction": {"prefactor": "2.1e13, 1.9e13, 1.8e13, 1.8e13 (from vibrations of 5.2, 6.6 and 12.4 THz at the site, and 3.6 and 6.7 THz across the saddle)", "r²SCAN+rVV10": "3.9e-15, 1.4e-9, 2.9e-3, 9.4e0", "PBEsol": "5.0e-16, 2.6e-10, 9.0e-4, 3.8e0", "HSE06": "1.9e-18, 3.1e-12, 3.8e-5, 3.2e-1", "fastest_over_slowest": "2.1e3, 4.4e2, 77, 29"}}, "routes_in_r²SCAN+rVV10": {"barrier for hopping, in the easiest direction": "On the corrected potential the route has 10 moves, of 1.5, 2.3, 1.8, 1.7, 1.1, 0.7, 2.3, 2.2, 2.3 and 1.5 Å, and advances by (0.7, 7.4) Å."}, "sites_and_saddles_in_r²SCAN+rVV10": {"lowest site": {"nearest_neighbours_A": "1 O at 1.73, 1 Hf at 2.60, 1 Hf at 2.69", "height_over_the_clean_slab's_outermost_atom_A": 0.79, "most_displaced_atom_of_the_slab": "O, by 0.24 Å", "adatom's_Bader_charge_e": -0.13, "adatom's_Hirshfeld_moment_muB": 0.0, "highest_filled_and_lowest_empty_level_at_the_sampled_k_points_from_the_vacuum_eV": {"r²SCAN+rVV10": [-6.77, -2.93], "HSE06+D3(BJ)": [-7.33, -2.39]}, "atoms_around_the_adatom_A": "S 0.00 0.00 0.00; O 0.69 -0.86 -1.34; Hf -1.41 -0.28 -2.16; Hf 1.73 1.27 -1.63; O -0.12 1.22 -2.90; O 3.25 0.33 -0.77; O 0.59 3.13 -1.26; O -2.54 1.50 -2.07; O -0.91 -2.29 -2.69; Hf 1.15 -2.90 -1.97; O -3.30 -0.82 -1.74; Hf -1.27 3.14 -2.23; O 2.62 0.39 -3.25"}, "saddle of the hop in the easiest direction": {"energy_over_the_lowest_site_eV": 1.64, "nearest_neighbours_A": "1 O at 2.46, 1 Hf at 2.64", "height_over_the_clean_slab's_outermost_atom_A": 1.03, "most_displaced_atom_of_the_slab": "O, by 0.26 Å", "adatom's_Bader_charge_e": -0.2, "adatom's_Hirshfeld_moment_muB": 1.48, "cell's_moment_muB": 2.0, "highest_filled_and_lowest_empty_level_at_the_sampled_k_points_from_the_vacuum_eV": {"r²SCAN+rVV10": [-6.88, -5.52], "HSE06+D3(BJ)": [-7.51, -5.14]}, "adatom's_rough_share_of_the_motion_along_the_path": 0.96, "atoms_around_the_adatom_A": "S 0.00 0.00 0.00; O -0.94 -0.49 -2.22; Hf 1.08 0.08 -2.41; O -0.12 1.86 -2.19; O -0.64 -2.94 -1.02; Hf -2.15 1.31 -2.21; O 2.99 -0.35 -1.63; O -3.31 -0.25 -1.48; Hf -2.21 -2.16 -1.94; O 1.45 -1.92 -2.96"}, "saddle of the hop in another direction, whose barrier isn't given": {"energy_over_the_lowest_site_eV": 1.736, "nearest_neighbours_A": "1 Hf at 2.70", "height_over_the_clean_slab's_outermost_atom_A": 1.31, "most_displaced_atom_of_the_slab": "O, by 0.15 Å", "adatom's_Bader_charge_e": -0.09, "adatom's_Hirshfeld_moment_muB": 1.65, "cell's_moment_muB": 2.0, "highest_filled_and_lowest_empty_level_at_the_sampled_k_points_from_the_vacuum_eV": {"r²SCAN+rVV10": [-6.77, -5.38], "HSE06+D3(BJ)": [-7.34, -5.01]}, "adatom's_rough_share_of_the_motion_along_the_path": 0.78, "atoms_around_the_adatom_A": "S 0.00 0.00 0.00; Hf -1.05 -0.70 -2.39; O 0.99 -0.13 -2.60; O 1.04 2.27 -1.32; O -1.67 1.43 -1.86; O 0.21 -2.45 -2.24; O -2.23 -2.27 -1.75; Hf 2.19 1.53 -2.78; Hf -0.44 3.24 -2.24; Hf 2.12 -1.93 -2.78"}, "other site 1": {"energy_over_the_lowest_site_eV": 0.603, "nearest_neighbours_A": "1 O at 1.76, 1 Hf at 2.55, 1 O at 2.91, 1 Hf at 2.93, 1 O at 2.94, 1 Hf at 3.01", "height_over_the_clean_slab's_outermost_atom_A": 0.49, "most_displaced_atom_of_the_slab": "O, by 0.29 Å", "adatom's_Bader_charge_e": -0.14, "adatom's_Hirshfeld_moment_muB": 0.0, "highest_filled_and_lowest_empty_level_at_the_sampled_k_points_from_the_vacuum_eV": {"r²SCAN+rVV10": [-6.42, -2.94]}, "atoms_around_the_adatom_A": "S 0.00 0.00 0.00; O -0.48 0.38 -1.65; Hf 0.77 -1.54 -1.88; O -0.24 2.86 -0.51; Hf 0.89 2.05 -1.89; O -1.25 -2.04 -1.72; Hf -2.52 -0.30 -1.63; O 1.91 0.09 -2.59; O 2.73 1.93 -0.94; O 2.69 -1.95 -1.09; O -3.00 1.78 -1.05; Hf 3.81 -0.01 -1.39; O -3.64 -1.83 -0.90"}, "other site 2": {"energy_over_the_lowest_site_eV": 0.606, "nearest_neighbours_A": "1 O at 1.73, 1 O at 2.80, 1 Hf at 2.87, 1 Hf at 2.90", "height_over_the_clean_slab's_outermost_atom_A": 0.78, "most_displaced_atom_of_the_slab": "O, by 0.85 Å", "adatom's_Bader_charge_e": -0.12, "adatom's_Hirshfeld_moment_muB": 0.0, "highest_filled_and_lowest_empty_level_at_the_sampled_k_points_from_the_vacuum_eV": {"r²SCAN+rVV10": [-5.81, -2.55]}, "atoms_around_the_adatom_A": "S 0.00 0.00 0.00; O 0.07 1.55 -0.77; O 0.00 -0.49 -2.76; Hf -1.84 -1.05 -1.92; Hf 1.35 1.00 -2.36; O -2.54 1.03 -1.36; O -0.63 -2.78 -1.64; Hf 1.21 -2.32 -2.26; O 3.15 1.00 -1.27; Hf -1.40 2.81 -1.77; O 2.49 -0.78 -2.94; O -0.31 2.21 -3.29"}}, "in_the_other_searches": {"rev-vdW-DF2": {"lowest site": {"nearest_neighbours_A": "1 O at 1.75, 1 Hf at 2.61, 1 Hf at 2.70", "size_of_the_adatom's_moment_muB": 0.0}}, "PBEsol": {"lowest site": {"nearest_neighbours_A": "1 O at 1.73, 1 Hf at 2.60, 1 Hf at 2.66", "size_of_the_adatom's_moment_muB": 0.0}, "saddle of the easiest hop": {"nearest_neighbours_A": "1 O at 2.22, 1 O at 2.34, 1 Hf at 2.43, 1 Hf at 2.79", "size_of_the_adatom's_moment_muB": 0.0}}}, "clean_surface": {"band_edges_on_a_Γ_centred_2x2_mesh_from_the_vacuum_eV": {"r²SCAN+rVV10": [-6.84, -2.36], "HSE06+D3(BJ)": [-7.53, -1.91]}, "the_same_at_the_k_points_of_the_adatom's_runs,_which_can_miss_the_edges": {"r²SCAN+rVV10": [-6.84, -2.36], "HSE06+D3(BJ)": [-7.53, -1.91]}}, "free_atom": {"moment_muB": {"r²SCAN+rVV10": 2.0, "rev-vdW-DF2": 2.0, "PBEsol": 2.0, "HSE06+D3(BJ)": 2.0}}, "notes_on_the_results": {"doubts": ["The search in r²SCAN+rVV10 and PBEsol ended with a site or path that DFT hadn't converged and that might change a barrier.", "PBEsol converged on a lower saddle than the one given, which the search's last paths don't include, so it may have missed a lower route.", "In r²SCAN+rVV10 and HSE06+D3(BJ) the spin differs between a site and its saddle. The barrier assumes that it changes freely, and a crossing of the two states elsewhere on the path could lie higher."]}, "run_times": ["r²SCAN+rVV10 relaxation of a clean slab (108 atoms): 314 s on 16 vCPUs (AMD EPYC).", "search for sites and paths on the learned potential PET-MAD-S v1.6.0 (109 atoms): 3,328 s on 16 vCPUs (AMD EPYC).", "r²SCAN+rVV10 single points that steer the search in the DFT code, 23 runs (109 atoms): 245 to 1,598 s each on 16 vCPUs (AMD EPYC, AMD EPYC 9755, Intel Xeon, Intel Xeon 6975P-C).", "search for sites and paths on the learned potential PET-MAD-S v1.6.0, corrected to the DFT points so far, 19 runs (109 atoms): 3,170 to 11,919 s each on 16 vCPUs (AMD EPYC, Intel Xeon).", "r²SCAN+rVV10 points that settle a minimum, and its search for lower states, in the DFT code (109 atoms): 822 s on 16 vCPUs (Intel Xeon).", "r²SCAN+rVV10 points that settle a saddle, and its search for lower states, in the DFT code, 3 runs (109 atoms): 1,128 to 8,693 s each on 16 vCPUs (AMD EPYC, Intel Xeon).", "r²SCAN+rVV10 single points that steer the search in the DFT code, 7 runs (109 atoms): 16 to 34 s each on one H100.", "r²SCAN+rVV10 points that settle a minimum, and its search for lower states, in the DFT code, 2 runs (109 atoms): 100 to 191 s each on one H100.", "r²SCAN+rVV10 points that settle a saddle, and its search for lower states, in the DFT code, 20 runs (109 atoms): 62 to 300 s each on one H100.", "r²SCAN+rVV10 single point of a clean slab, with the search for lower states, in the DFT code (108 atoms): 227 s on 16 vCPUs (AMD EPYC).", "r²SCAN+rVV10 states of a free atom in the DFT code (1 atoms): 321 s on 8 vCPUs (AMD EPYC).", "r²SCAN+rVV10 single point of a clean slab, for its band edges, in the DFT code (108 atoms): 9 s on one H200.", "r²SCAN+rVV10 single points for the adatom's vibrations in the DFT code, 3 runs (109 atoms): 24 to 45 s each on one H100.", "rev-vdW-DF2 relaxation of a clean slab, 2 runs (108 atoms): 100 to 185 s each on 16 vCPUs (AMD EPYC, Intel Xeon 6975P-C).", "rev-vdW-DF2 single point of a clean slab, with the search for lower states, in the DFT code (108 atoms): 292 s on 16 vCPUs (Intel Xeon).", "rev-vdW-DF2 states of a free atom in the DFT code (1 atoms): 233 s on 8 vCPUs (AMD EPYC 9755).", "rev-vdW-DF2 points that settle a minimum, and its search for lower states, in the DFT code, 3 runs (109 atoms): 36 to 132 s each on one H100.", "rev-vdW-DF2 points that settle a saddle, and its search for lower states, in the DFT code, 11 runs (109 atoms): 48 to 543 s each on one H100.", "search for sites and paths on the learned potential PET-OMat-S v1.0.0, corrected to the DFT points so far (109 atoms): 7,107 s on 16 vCPUs (AMD EPYC).", "rev-vdW-DF2 single points that steer the search in the DFT code, 21 runs (109 atoms): 14 to 58 s each on one H100.", "PBEsol relaxation of a clean slab, 2 runs (108 atoms): 100 to 491 s each on 16 vCPUs (Intel Xeon, Intel Xeon 6975P-C).", "PBEsol single point of a clean slab, with the search for lower states, in the DFT code (108 atoms): 836 s on 16 vCPUs (Intel Xeon).", "PBEsol states of a free atom in the DFT code (1 atoms): 117 s on 8 vCPUs (AMD EPYC).", "PBEsol points that settle a minimum, and its search for lower states, in the DFT code, 4 runs (109 atoms): 39 to 94 s each on one H100.", "PBEsol points that settle a saddle, and its search for lower states, in the DFT code, 14 runs (109 atoms): 39 to 547 s each on one H100.", "PBEsol single points that steer the search in the DFT code, 24 runs (109 atoms): 13 to 41 s each on one H100.", "HSE06+D3(BJ) single point of a clean slab, with the search for lower states, in the DFT code (108 atoms): 1,748 s on 32 vCPUs (AMD EPYC).", "HSE06+D3(BJ) states of a free atom in the DFT code (1 atoms): 164 s on 8 vCPUs (AMD EPYC).", "HSE06+D3(BJ) single point of a clean slab, for its band edges, in the DFT code (108 atoms): 179 s on 32 vCPUs (AMD EPYC).", "HSE06+D3(BJ) single points, with the search for lower states, in the DFT code (109 atoms): 287 s on one H100."]}